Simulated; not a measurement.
{"formula": "Mo2S3", "space_group": "P2_1/m", "property": "Raman spectrum", "method": {"name": "harmonic modes at Γ, from force constants by displacements in r²SCAN", "program": "The DFT code, with our own scripts for the modes and their symmetries", "known_error": "In our tests on 8 metals, half of 23 measured Raman lines were met within 2.1%, but three were 13 to 15% off."}, "notes": ["Only a few kinds of bond are examined in naming a mode's motion, so it may also stretch others.", "The lines' areas aren't calculated.", "Scattering by magnons is left out.", "The k-points can move a metal's low modes far: in our tests a denser mesh raised one by half in one metal, and made a large imaginary one real in another.", "Wavevectors q are in the reciprocal axes of the conventional cell."], "caution": "Some of these results are doubtful; see the notes after them.", "values": {"lines_allowed_by_symmetry": 15, "strongest_line_cm-1": null, "strongest_line_percent_of_area": null, "strongest_line_efficiency_1e-9_per_cm_per_sr": null, "total_efficiency_1e-9_per_cm_per_sr": null, "lines": [{"frequency_cm-1": 124, "symmetry": "Ag", "kinetic_energy_and_motion": "Mo 62%, S 38%"}, {"frequency_cm-1": 153, "symmetry": "Ag", "kinetic_energy_and_motion": "Mo 61%, S 39%"}, {"frequency_cm-1": 154, "symmetry": "Bg", "kinetic_energy_and_motion": "Mo 70%, S 30%"}, {"frequency_cm-1": 183, "symmetry": "Bg", "kinetic_energy_and_motion": "Mo 71%, S 29%"}, {"frequency_cm-1": 196, "symmetry": "Ag", "kinetic_energy_and_motion": "Mo 76%, S 24%"}, {"frequency_cm-1": 225, "symmetry": "Ag", "kinetic_energy_and_motion": "Mo 77%, S 23%"}, {"frequency_cm-1": 249, "symmetry": "Bg", "kinetic_energy_and_motion": "S 94%; stretches Mo–S"}, {"frequency_cm-1": 277, "symmetry": "Ag", "kinetic_energy_and_motion": "S 89%; stretches Mo–S"}, {"frequency_cm-1": 315, "symmetry": "Ag", "kinetic_energy_and_motion": "S 90%; stretches Mo–S"}, {"frequency_cm-1": 343, "symmetry": "Bg", "kinetic_energy_and_motion": "S 75%, Mo 25%"}, {"frequency_cm-1": 355, "symmetry": "Bg", "kinetic_energy_and_motion": "S 73%, Mo 27%"}, {"frequency_cm-1": 358, "symmetry": "Ag", "kinetic_energy_and_motion": "S 62%, Mo 38%; stretches Mo–S"}, {"frequency_cm-1": 372, "symmetry": "Ag", "kinetic_energy_and_motion": "S 53%, Mo 47%"}, {"frequency_cm-1": 423, "symmetry": "Ag", "kinetic_energy_and_motion": "S 90%; stretches Mo–S"}, {"frequency_cm-1": 448, "symmetry": "Ag", "kinetic_energy_and_motion": "S 93%; stretches Mo–S"}], "optical_modes_by_where_symmetry_allows_them": {"Raman": "10Ag + 5Bg", "infrared": "4Au + 8Bu"}}, "structure": {"cell": {"a": 6.138, "b": 3.208, "c": 8.693, "beta": 102.66}, "sites": [["Mo", "2e", 0.1072, 0.25, 0.1233], ["Mo", "2e", 0.3147, 0.25, 0.511], ["S", "2e", 0.5043, 0.25, 0.3043], ["S", "2e", 0.7266, 0.25, 0.0142], ["S", "2e", 0.9706, 0.25, 0.6578]], "relaxed_in": "r²SCAN", "starting_structure": "a measured one from the Crystallography Open Database"}, "ground_state": {"method": "r²SCAN", "program": "dft", "energy_above_hull_meV_per_atom": 63, "magnetic_order": "ferromagnetic", "kind_of_order_is_decided_in_this_method": false}, "notes_on_the_results": {"notes": ["In r²SCAN the crystal has no gap, so any laser would be in resonance.", "Its harmonic spectrum, by frozen waves, has a mode of 133i cm⁻¹ at q = (1/2, 1/2, 0), so the crystal may distort at 0 K, and all of this is for the undistorted structure. r²SCAN can invent an imaginary mode in a magnetic metal: in our test it gave a stable ferromagnet (hcp Co) a large one, in two programs.", "The remaining notes are on the crystal's structure and ground state.", "The magnetic order is undecided, since the lowest states are too close to rank with confidence. DFT often gives a metal weak moments that the real one lacks, so this one's may not be real."]}, "run_times": {"this_property": ["r²SCAN finite-difference Γ-point phonons with their ground state (10 atoms, 528 k-points, spin-polarised): 11 min on 16 vCPUs (AMD EPYC)."]}}